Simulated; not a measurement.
{"formula": "InCrWO6", "space_group": "P-31c", "property": "magnetocrystalline anisotropy and orbital moments", "method": {"name": "r²SCAN with spin–orbit coupling, in the projected form, by second variation", "program": "dft", "known_error": "On insulators with first-row d³ or high-spin d⁵ ions in our tests, it missed the measured anisotropy by up to 0.35 meV per magnetic atom. On eight of those in the DFT code, second variation missed by up to 0.13 meV, which was half of that crystal's measured value, and gave the wrong sign for one with a tiny anisotropy. r²SCAN has no unique form for spins that can tilt. On 60 random magnets with small cells, in the DFT code but with older PAW data and coarser k-meshes, the spin–orbit part in its multicollinear form, which we trust less, differed from the projected form's by a median of 21%, and had the other sign for 6. In the projected form, second variation came within 10% of self-consistent runs for 56 of the 58 of those that had both."}, "notes": ["Spin–orbit coupling is added to the collinear state by second variation. In r²SCAN the spin moments within atomic spheres are Cr ±2.37 μB. This calculation leaves out the U, so its moments and gap differ from the ground state's. Without spin–orbit coupling, and on a rough k-mesh, the gap is about 1.7 eV.", "With so heavy an element, second variation can be a third off a self-consistent result.", "The anisotropy is for 0 K, and includes the dipolar energy. We haven't tested the orbital moments against measurements.", "The remaining notes are on the crystal's structure and ground state.", "In our tests on oxides, the gap in r²SCAN with a U missed measured ones by 0.5 eV on average, and was about as often too wide as too narrow.", "r²SCAN+U can choose the wrong magnetic order, or give one to a crystal that really has none."], "caution": "Some of these results are doubtful; see the notes after them.", "structure": {"cell": {"a": 5.061, "c": 9.218}, "sites": [["In", "2b", 0, 0, 0], ["Cr", "2c", "1/3", "2/3", 0.25], ["W", "2d", "2/3", "1/3", 0.25], ["O", "12i", 0.0097, 0.358, 0.6356]], "relaxed_in": "r²SCAN+U (U = 1 eV on Cr and 3 eV on W)", "starting_structure": "a calculated one from the Alexandria database"}, "values": {"anisotropy_constant_MJ_per_m3": -0.076, "anisotropy_energy_meV_per_magnetic_atom": -0.048, "easy_plane_at_right_angles_to": "c", "direction_is_clear_of_the_known_error": false, "orbital_moments_μB": {"spins along c": {"Cr": -0.023, "W": -0.002}, "spins along [1 −1 0]": {"Cr": -0.023, "W": -0.004}}}, "ground_state": {"method": "r²SCAN+U", "program": "dft", "energy_above_hull_meV_per_atom": 10, "magnetic_order": "antiferromagnetic"}, "notes_on_the_results": {"notes": ["In the calculated order, spins are parallel out to 5.06 Å, and opposed in all of the Cr–Cr pairs at 5.46 Å and in all at 7.44 Å. The real crystal's pattern can be another.", "The spins come out lying in the plane at right angles to c. Along c they cost 0.048 meV per magnetic atom more, so K = −0.076 MJ/m³, to within about 0.004 from the k-points and their smearing. K is less than semilocal functionals usually miss by in an insulator, so which direction is easier isn't settled.", "In meV per magnetic atom, the energy along [1 −1 0] less that along c is made of −0.0181 from spin–orbit coupling in second variation and −0.0304 from the dipolar fields between the atoms (without a sample's shape). Half the change in each element's spin–orbit energy is In +0.0001, Cr +0.0171, W −0.0359, O −0.0016. That splits what two elements cause together equally between them, and would add up to the first part if second order were exact.", "Orbital moments are means over a site's atoms, projected on orthogonalised (Löwdin) atomic orbitals, in second variation, and positive where parallel to the atom's spin.", "The dipolar part is summed over the spin density of the run without spin–orbit coupling. It leaves out each atom's field on itself, taking an atom to be all the points that lie nearest to it. With touching spheres as the atoms, it would be −0.0260 meV per magnetic atom, in place of −0.0304.", "In its projected form, r²SCAN sees the spin density only along the direction that is being tested, so a tilt of the spins away from that direction has no exchange field.", "The finest k-mesh has 384 points, with a smearing of 0.05 eV. The directions are compared by their free energies at that smearing. The PAW data and the cutoff, of 594 eV, are the defaults of the DFT code."]}, "run_times": {"this_property": ["r²SCAN single point (18 atoms, 48 k-points, spin-polarised): 24 s on 4 vCPUs (Intel Xeon).", "NumPy and SciPy, dipolar sum over the spin density: 14 s on 4 vCPUs (Intel Xeon).", "r²SCAN single point with force-theorem magnetic anisotropy, continued from the converged state (18 atoms, 48 k-points, 384-point k-mesh for the non-self-consistent bands, spin-polarised): 2.6 min on 4 vCPUs (Intel Xeon).", "Together these used 13 vCPU-minutes."]}}